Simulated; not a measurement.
{"material": "amorphous SiO₂ on SiGe", "family": "amorphous oxides melted in DFT on cubic channels", "design": {"channel": "SiGe", "host": "Si", "guest": null, "share": 0.3, "nitrogen": 0}, "what": "band alignment of amorphous SiO₂ and SiGe(001), as the mean of 4 stacks", "method": "A stack is periodic, with two abrupt interfaces on SiGe(001), and has no native oxide, interlayer, hydrogen or fixed charge. The insulator has just enough extra anions to take the electrons of the faces' cut bonds. The channel is an unstrained, ordered cell of eight atoms, and not a random alloy. The insulator was first melted and quenched between the faces by the learned potential PET-MAD. It was melted again by Langevin dynamics in r²SCAN (420 eV, Γ point, steps of 3 fs, every mass set to 25 u), for 3.6 ps at 4500 K, and cooled over 8.1 ps. The channel was held as the potential had left it, and its outer three planes were freed below 1100 K. Then r²SCAN relaxed it for up to about eight steps at one k-point, with the channel's inner planes held, and lined up the two sides by the potentials at their atoms. The insulator's edges are medians over 6 cells of the glass alone, which PET-MAD quenched and r²SCAN relaxed. They are from PBE0 with 1/ε∞ of exact exchange, in one snapshot of PET-MAD's zero-point and 300 K vibrations. The channel's edges are HSE06's at r²SCAN's lattice, with the valence edge raised as spin–orbit coupling raises r²SCAN's. The code is our DFT code, but for the channel's lattice and spin–orbit shift and the glass's ε∞, which are VASP's. The optical permittivity is from r²SCAN in VASP.", "check_against_measurements": {"summary": "This method failed its check, on eight pairs whose measured values were already known, all by internal photoemission in one group. The insulator's conduction edge over the channel's valence edge was 0.46 eV off about its mean miss (root mean square), where 0.35 was asked. The same stacks gave about 0.6 without the DFT melt, and one value for every pair would give 0.22. The edge lay 0.4 eV too low on silicon, on average, with ZrO₂'s 0.9 eV too low, and 0.4 eV too high on Ge and GaAs. Barriers for holes weren't scored. The channel's gap, which the barrier for electrons subtracts, is unchecked, as are the density, the permittivity and the bonds.", "properties": {}}, "caveats": ["The channel's faces keep much of the shape that the potential gave them. In trials, about three quarters of silicon's bonds to the insulator outlasted the DFT melt, and a third of Ge's and GaAs's. A silica-rich glass may melt only in part, as half or more of a silica layer's bonds outlasted it too.", "A stack has a gap if r²SCAN gives it over 0.3 eV at its one k-point. The others are averaged in, and the mean is unsound if they are the majority.", "By our own rule, a cell is partly crystallised if its cations' strongest Bragg peak is over half a perfect crystal's. Glassy ones have 0.15 to 0.4 of it, and some lie between.", "The hybrid's gaps of these glasses can miss those of real films by about 2 eV either way. Silica's is 9.9 eV against a measured 8.9 (Afanas'ev and Stesmans, 2000)."], "percent_of_stacks_with_a_gap": 50.0, "channel_gap_ev": 0.881, "values": {"electron_barrier_ev": 3.474, "hole_barrier_ev": 5.475, "insulator_gap_ev": 9.83, "density_g_cm3": 2.308, "optical_permittivity": 2.179}, "standard_errors_of_sampling": {"electron_barrier_ev": 0.175, "hole_barrier_ev": 0.157, "insulator_gap_ev": 0.192, "density_g_cm3": 0.033, "optical_permittivity": 0.02}, "standard_deviation_between_stacks_ev": 0.222, "with_the_glass_edges_from": {"r2scan": {"electron_barrier_ev": 2.271, "hole_barrier_ev": 2.987}, "hse06": {"electron_barrier_ev": 2.502, "hole_barrier_ev": 3.877}, "dielectric_dependent_pbe0_at_rest": {"electron_barrier_ev": 3.593, "hole_barrier_ev": 5.732}}, "partly_crystallised_but_counted_with_the_rest": {"stacks": "0 of 4", "cells_of_the_glass": "0 of 6"}, "without_the_dft_melt": {"electron_barrier_ev": 3.736, "hole_barrier_ev": 5.213}, "definitions": "The barrier for holes is the channel's valence edge less the insulator's, and that for electrons is the insulator's conduction edge less the channel's. By our own rule, the glass's valence edge passes over one filled level for every 20 anions, which in oxides usually puts it 0.2 to 0.7 eV under the highest, and with nitrogen can put it further. Its conduction edge passes over up to as many empty levels that are spread over fewer than ten atoms.", "run_times": ["r²SCAN and HSE06 on the channel's crystal in our DFT code (8 atoms): 40 s on 16 vCPUs (AMD EPYC).", "melt, quench and vibrations of the glass with PET-MAD, 6 runs (117 atoms): 2,438 to 2,602 s each on 4 vCPUs (AMD EPYC).", "r²SCAN relaxation of the glass in our DFT code, 6 runs (117 atoms): 114 to 294 s each on 16 vCPUs (AMD EPYC, Intel Xeon).", "levels of the glass in our DFT code, once with HSE06 and twice with dielectric-dependent PBE0, 6 runs (117 atoms): 205 to 374 s each on 16 vCPUs (AMD EPYC, Intel Xeon).", "melt and quench of the insulator on the channel with PET-MAD, 4 runs (239 atoms): 703 to 1,371 s each on 16 vCPUs (AMD EPYC, Intel Xeon).", "r²SCAN dynamics of the stack in our DFT code, 156 runs (239 atoms): 469 to 3,147 s each on 16 vCPUs (AMD EPYC, Intel Xeon).", "r²SCAN relaxation of the stack in our DFT code, 8 runs (239 atoms): 106 to 227 s each on 16 vCPUs (AMD EPYC)."]}